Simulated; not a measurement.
{"formula": "La4Pd12Sn", "space_group": "Im-3m", "property": "electric field gradients and quadrupole couplings", "method": {"name": "r²SCAN", "program": "our DFT code", "known_error": "In our tests on 74 crystals, 83 quadrupole couplings of various elements lay typically 10% from the measured ones, and within 25% four times in five, though small ones can be far off."}, "notes": ["The gradients are for atoms at rest. Vzz is the tensor's principal value of largest size. A coupling is the size of eQVzz/h, for the isotope's tabulated quadrupole moment Q (Stone, IAEA, INDC(NDS)-0833, 2021). A site's number counts its element's sites in the structure's order.", "Spin–orbit coupling is left out, which can move the gradients at and beside Sn. In our tests it moved some heavy elements' by next to nothing, and Bi's in Bi₂Se₃ by over half."], "caution": "Some of these results are doubtful; see the notes after them.", "structure": {"cell": {"a": 8.698}, "sites": [["La", "8c", 0.25, 0.25, 0.25], ["Pd", "12d", 0.25, 0, 0.5], ["Pd", "12e", 0.3045, 0, 0], ["Sn", "2a", 0, 0, 0]], "relaxed_in": "r²SCAN", "starting_structure": "a calculated one from the Alexandria database"}, "values": {"sites": {"La": {"Vzz_1e21_V_per_m2": -3.08, "asymmetry": 0.0, "Vzz_axis": "along ⟨111⟩", "isotope": "139La", "quadrupole_coupling_size_MHz": 15.3, "highest_NQR_line_MHz": 3.29}, "Pd1": {"Vzz_1e21_V_per_m2": -10.4, "asymmetry": 0.0, "isotope": "105Pd", "quadrupole_coupling_size_MHz": 166, "highest_NQR_line_MHz": 49.7}, "Pd2": {"Vzz_1e21_V_per_m2": -8.12, "asymmetry": 0.0, "isotope": "105Pd", "quadrupole_coupling_size_MHz": 130, "highest_NQR_line_MHz": 38.9}, "Sn": {"Vzz_1e21_V_per_m2": 0.0}}}, "ground_state": {"method": "r²SCAN", "program": "our DFT code", "energy_above_hull_meV_per_atom": 0, "magnetic_order": "none"}, "notes_on_the_results": {"notes": ["Among the atoms of La, Vzz lies along 4 different directions.", "The gradient at Pd1 and Pd2 is what is left of large parts that cancel. In our repeats of gradients over 0.3 × 10²¹ V/m² that passed our other checks, our DFT code's and VASP's sizes differed by over a quarter at 3 of 36 sites of Pd and 12 of 55 of Pt.", "At Pd1 and Pd2, a coarser mesh of k-points may change the gradient by up to a quarter, or by 0.04 × 10²¹ V/m² where it is small."]}, "run_times": {"this_property": ["Our DFT code, r²SCAN single point with electric field gradients (17 atoms, 9×9×9 k-mesh): 8 s on 16 vCPUs (AMD EPYC).", "Our DFT code, r²SCAN single point with electric field gradients (17 atoms, 7×7×7 k-mesh): 32 s on 4 vCPUs (Intel Xeon).", "Together these used 4.3 vCPU-minutes."]}}